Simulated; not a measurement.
{"material": "amorphous SiO₂/largely crystalline HfO₂ with an oxide layer of 75% Ba and 25% Lu", "family": "dipole layers between amorphous silica and largely crystalline hafnia", "design": {"dopant": "Ba", "codopant": "Lu", "share": 25}, "added_cations_1e14_per_cm2": {"Ba": 5.44, "Lu": 1.81}, "method": "Learned potentials made this structure. NEP89 quenched the two films, and PET-MAD relaxed them, and then, with every mass set to 25 u, melted the middle of the stack at 5000 K, held it at 3200 K for 4.5 ps, cooled it to 1400 K in 9 ps and then to 100 K, and relaxed it. r²SCAN at 500 eV (PAW, Γ point, dipole correction) then relaxed it for up to 12 steps, towards 0.12 eV/Å. Atoms tagged 0 stayed where the potentials put them, and those tagged 2 moved as one body. The undoped stacks' and crystalline oxides' values were calculated beforehand in the DFT code, with the same PAW files. A threshold shift is the vacuum step of a blank, which is the same stack with a layer of HfO₂, less this stack's.", "check_against_measurements": "This method missed its check: for six elements, differences between mean shifts were 0.32 V off, where 0.25 was allowed and predicting no change gives 0.44. That supports a large change's direction, and not its size. The other quantities are unchecked. No measured shift was compared for Ba. No measured shift was compared for Lu.", "limits": "There is no silicon channel, gate metal or fixed charge, and the layer was put at the interface by hand. The potentials have no explicit long-range electrostatics. PET-MAD's energies favour large dipoles more than r²SCAN's do, so it probably exaggerates differences between layers. The slab's free faces can set its gap. The melt's height is fixed by an assumed volume for each oxide, which the added thickness mostly repeats.", "note": "This is one small glass. Its step scatters from glass to glass by 0.6 to 1.2 V, depending on the layer, so only the mean of many is a prediction. A state's shares are as the DFT code divides it among the atoms, and another division would give other shares.", "zero_of_the_shifts": "The blank only adds HfO₂ to HfO₂, which should shift nothing, yet its vacuum step lies 0.26 ± 0.05 V from that of the stack with no layer, for an unknown cause. So the zero of these shifts is unsure by about that much, and those from the blank were mostly more negative than the measured ones.", "threshold_shift_of_all_cells_V": {"mean": -1.091, "standard_error": 0.083, "cells": 128, "mean_from_the_stack_with_no_layer": -0.827}, "r2SCAN": {"vacuum_step_hafnia_less_silica_eV": -0.098, "slab_gap_eV": 4.122, "highest_filled_state_shares": {"Si": 0.0, "O": 0.95, "Hf": 0.05, "Ba": 0.0, "Lu": 0.0}, "lowest_empty_state_shares": {"Si": 0.13, "O": 0.64, "Hf": 0.09, "Ba": 0.12, "Lu": 0.02}, "threshold_shift_V": -1.306, "largest_force_left_eV_per_angstrom": 0.105, "dopants": {"Ba": {"effective_coordination_number": 6.04, "oxygen_bond_angstrom": 2.752, "share_of_its_oxygens_on_Si": 0.4, "share_of_its_oxygens_on_Hf": 0.63}, "Lu": {"effective_coordination_number": 4.97, "oxygen_bond_angstrom": 2.173, "share_of_its_oxygens_on_Si": 0.27, "share_of_its_oxygens_on_Hf": 0.82}}, "Si_O_Si_bridges": 44, "oxygens_on_one_Si": 8, "O_O_bonds": 0}, "structure_from_the_learned_potentials": {"cell_angstrom": [10.5, 10.5, 29.0], "elements": "Si O Si O O Si Si O Si O O O O Si O Si O O O O Si O Si O O Si Si Si O O O O Si O O Si O O O Si O O O Si O Si O O O O O O O Si Si O O O O O O O Si Si Si O Si O O Si O O O Hf O O O Hf Hf O Hf O O O O O O O O O O Hf O O O Hf O O O Hf O O O O O Hf O O O Hf O Hf O Hf Hf O Hf O O O O O Hf Hf O Hf Hf O O O Hf O Hf Hf O O Hf O O O Hf O Hf Hf O Ba Ba Ba Ba O O Lu O O O Lu Ba O O Ba O", "tags": "00001100011011111111101000011110101011010100110101001100111000000000110012211121221212212221111111212211222122122122121112221111221221122122211111111111111111111", "positions_angstrom": [[4.75, 7.036, 8.375], [2.42, 5.132, 5.629], [0.911, 1.338, 5.894], [9.968, 1.146, 5.125], [7.927, 0.883, 11.831], [7.505, 5.807, 9.027], [4.015, 5.354, 6.006], [6.361, 6.863, 8.585], [9.177, 10.267, 5.558], [8.605, 6.723, 9.722], [5.282, 0.758, 11.881], [8.077, 5.046, 7.727], [3.42, 2.22, 10.74], [3.654, 0.85, 11.599], [7.04, 4.792, 10.192], [9.094, 7.952, 10.62], [3.574, 4.127, 12.704], [9.024, 7.848, 12.202], [4.511, 0.211, 8.939], [2.174, 8.975, 8.801], [1.619, 4.811, 9.061], [4.184, 5.686, 7.615], [3.598, 9.404, 9.44], [8.884, 2.545, 7.839], [4.571, 6.675, 5.218], [6.017, 2.934, 5.981], [1.333, 4.062, 6.222], [6.557, 1.58, 11.311], [2.772, 1.067, 12.896], [7.104, 5.483, 12.847], [3.224, 9.904, 10.97], [9.097, 10.41, 7.198], [0.094, 4.615, 11.46], [2.568, 8.235, 5.237], [4.64, 2.535, 14.615], [8.727, 3.839, 6.866], [0.112, 8.078, 9.929], [6.686, 1.483, 9.689], [7.56, 3.459, 5.777], [7.478, 4.416, 11.735], [10.188, 4.301, 6.229], [2.798, 4.623, 10.175], [1.618, 2.688, 5.388], [0.97, 7.788, 8.59], [1.639, 6.344, 8.587], [9.154, 0.174, 10.954], [4.386, 8.223, 7.314], [10.213, 10.469, 12.119], [6.209, 0.022, 7.233], [9.731, 0.992, 9.679], [0.701, 8.116, 7.056], [10.209, 9.089, 5.037], [0.195, 4.59, 9.81], [3.708, 3.85, 14.357], [6.171, 10.5, 5.603], [0.667, 1.459, 7.493], [8.415, 9.39, 10.247], [1.185, 3.367, 11.806], [4.295, 7.872, 9.724], [5.818, 1.536, 5.142], [7.659, 10.104, 5.028], [1.819, 3.884, 7.744], [4.148, 8.184, 5.692], [5.887, 1.155, 8.343], [1.2, 8.951, 5.751], [4.926, 4.071, 5.589], [9.696, 1.158, 8.084], [5.078, 9.391, 5.102], [9.098, 4.022, 11.846], [2.769, 3.553, 11.408], [1.77, 10.483, 5.763], [5.759, 2.565, 7.552], [9.457, 0.841, 16.159], [4.328, 2.428, 23.548], [0.328, 9.432, 21.96], [4.342, 9.066, 14.337], [6.861, 4.143, 20.25], [3.153, 7.134, 18.808], [6.994, 7.678, 22.445], [4.87, 6.114, 18.906], [4.331, 5.927, 23.547], [3.185, 0.679, 23.97], [3.727, 9.007, 19.359], [5.627, 7.677, 23.918], [1.584, 7.355, 20.195], [0.33, 5.93, 21.96], [5.578, 9.431, 21.962], [5.98, 0.358, 15.585], [0.375, 4.178, 23.915], [8.104, 2.428, 22.156], [8.107, 5.929, 22.155], [0.391, 5.736, 19.714], [1.506, 4.156, 20.374], [4.566, 1.034, 19.361], [9.066, 6.486, 19.461], [7.072, 6.008, 19.466], [10.227, 3.642, 16.012], [6.196, 7.321, 15.532], [8.434, 4.178, 23.968], [5.248, 5.785, 16.786], [5.576, 2.43, 21.961], [3.186, 7.679, 23.969], [3.663, 10.412, 16.835], [3.884, 7.426, 16.932], [0.325, 2.427, 21.957], [9.58, 2.427, 23.544], [3.184, 4.179, 23.972], [1.153, 9.555, 17.977], [5.626, 4.177, 23.917], [9.583, 9.427, 23.548], [9.577, 1.42, 18.93], [9.579, 5.927, 23.545], [0.378, 0.679, 23.917], [5.992, 2.328, 16.209], [1.743, 4.179, 22.444], [2.856, 9.429, 22.158], [9.029, 2.535, 17.242], [5.579, 5.928, 21.96], [7.116, 5.68, 17.522], [7.045, 2.19, 18.02], [10.201, 3.913, 18.573], [8.437, 0.68, 23.972], [4.33, 9.429, 23.546], [6.993, 0.678, 22.446], [6.27, 9.218, 17.952], [0.582, 2.381, 19.78], [5.645, 9.541, 19.753], [4.39, 5.22, 14.909], [2.854, 2.429, 22.159], [2.857, 5.927, 22.158], [2.724, 0.274, 18.58], [5.626, 0.68, 23.919], [1.743, 0.678, 22.443], [0.255, 9.836, 16.228], [1.859, 2.124, 18.12], [8.105, 9.429, 22.164], [1.745, 7.678, 22.444], [1.616, 0.696, 20.313], [8.436, 7.676, 23.971], [0.377, 7.68, 23.916], [6.992, 4.178, 22.444], [6.799, 7.875, 20.295], [5.163, 8.973, 16.263], [6.076, 2.276, 19.746], [9.831, 8.408, 15.279], [4.967, 6.868, 13.05], [9.535, 9.371, 19.73], [8.611, 5.742, 15.074], [0.277, 2.06, 13.853], [0.56, 5.885, 12.259], [1.498, 10.447, 14.916], [3.618, 0.493, 14.733], [2.282, 3.547, 15.036], [6.586, 3.054, 11.924], [4.902, 3.797, 17.114], [1.535, 3.947, 17.016], [7.903, 9.606, 14.013], [7.655, 3.131, 15.681], [6.966, 0.598, 20.333], [1.045, 8.418, 12.791], [1.697, 5.855, 18.06]]}, "structure_after_r2SCAN": {"cell_angstrom": [10.5, 10.5, 29.0], "elements": "Si O Si O O Si Si O Si O O O O Si O Si O O O O Si O Si O O Si Si Si O O O O Si O O Si O O O Si O O O Si O Si O O O O O O O Si Si O O O O O O O Si Si Si O Si O O Si O O O Hf O O O Hf Hf O Hf O O O O O O O O O O Hf O O O Hf O O O Hf O O O O O Hf O O O Hf O Hf O Hf Hf O Hf O O O O O Hf Hf O Hf Hf O O O Hf O Hf Hf O O Hf O O O Hf O Hf Hf O Ba Ba Ba Ba O O Lu O O O Lu Ba O O Ba O", "tags": "00001100011011111111101000011110101011010100110101001100111000000000110012211121221212212221111111212211222122122122121112221111221221122122211111111111111111111", "positions_angstrom": [[4.75, 7.036, 8.375], [2.42, 5.132, 5.629], [0.911, 1.338, 5.894], [9.968, 1.146, 5.125], [7.982, 0.777, 11.82], [7.506, 5.802, 9.021], [4.015, 5.354, 6.006], [6.361, 6.863, 8.585], [9.177, 10.267, 5.558], [8.665, 6.708, 9.605], [5.334, 0.617, 11.788], [8.077, 5.046, 7.727], [3.464, 2.088, 10.616], [3.71, 0.76, 11.534], [7.048, 4.818, 10.216], [9.114, 7.884, 10.584], [3.652, 3.865, 12.619], [9.036, 7.681, 12.143], [4.51, 0.193, 8.914], [2.17, 8.983, 8.753], [1.65, 4.81, 9.063], [4.184, 5.686, 7.615], [3.594, 9.385, 9.406], [8.884, 2.545, 7.839], [4.571, 6.675, 5.218], [6.017, 2.934, 5.981], [1.333, 4.062, 6.222], [6.615, 1.456, 11.28], [2.894, 0.986, 12.865], [7.301, 5.252, 12.885], [3.218, 9.835, 10.933], [9.097, 10.41, 7.198], [0.114, 4.398, 11.435], [2.568, 8.235, 5.237], [4.884, 2.138, 14.414], [8.727, 3.839, 6.866], [0.15, 8.044, 9.946], [6.75, 1.405, 9.654], [7.56, 3.459, 5.777], [7.556, 4.256, 11.688], [10.188, 4.301, 6.229], [2.836, 4.558, 10.16], [1.618, 2.688, 5.388], [0.97, 7.788, 8.59], [1.671, 6.35, 8.603], [9.189, 0.07, 10.926], [4.386, 8.223, 7.314], [10.264, 10.258, 12.049], [6.209, 0.022, 7.233], [9.74, 0.938, 9.669], [0.701, 8.116, 7.056], [10.209, 9.089, 5.037], [0.23, 4.578, 9.801], [3.907, 3.431, 14.225], [6.171, 10.5, 5.603], [0.667, 1.459, 7.493], [8.419, 9.31, 10.212], [1.228, 3.158, 11.675], [4.262, 7.841, 9.708], [5.818, 1.536, 5.142], [7.659, 10.104, 5.028], [1.819, 3.884, 7.744], [4.148, 8.184, 5.692], [5.887, 1.155, 8.343], [1.2, 8.951, 5.751], [4.926, 4.071, 5.589], [9.696, 1.158, 8.084], [5.078, 9.391, 5.102], [9.126, 3.748, 11.68], [2.809, 3.395, 11.315], [1.77, 10.483, 5.763], [5.759, 2.565, 7.552], [9.666, 0.333, 15.932], [4.511, 1.689, 23.387], [0.51, 8.693, 21.798], [4.503, 8.668, 14.156], [7.048, 3.444, 20.089], [3.266, 6.56, 18.614], [7.177, 6.939, 22.284], [5.002, 5.577, 18.73], [4.513, 5.188, 23.386], [3.368, -0.06, 23.808], [3.905, 8.384, 19.234], [5.81, 6.938, 23.756], [1.746, 6.677, 20.059], [0.513, 5.191, 21.798], [5.761, 8.692, 21.8], [6.071, -0.086, 15.491], [0.558, 3.439, 23.753], [8.287, 1.689, 21.995], [8.289, 5.19, 21.993], [0.569, 5.028, 19.592], [1.698, 3.433, 20.207], [4.768, 0.378, 19.201], [9.243, 5.777, 19.323], [7.25, 5.32, 19.318], [10.44, 3.116, 15.931], [6.329, 6.864, 15.409], [8.617, 3.44, 23.806], [5.41, 5.308, 16.636], [5.758, 1.691, 21.8], [3.369, 6.94, 23.808], [3.75, 9.878, 16.653], [3.988, 6.914, 16.75], [0.507, 1.688, 21.795], [9.762, 1.688, 23.383], [3.366, 3.44, 23.811], [1.385, 8.866, 17.813], [5.808, 3.438, 23.756], [9.765, 8.689, 23.386], [9.764, 0.721, 18.7], [9.762, 5.188, 23.383], [0.561, -0.059, 23.755], [6.184, 1.883, 16.057], [1.926, 3.44, 22.282], [3.039, 8.69, 21.996], [9.207, 1.968, 17.096], [5.761, 5.189, 21.799], [7.292, 5.123, 17.363], [7.225, 1.61, 17.849], [10.343, 3.245, 18.487], [8.619, -0.058, 23.81], [4.513, 8.69, 23.385], [7.176, -0.06, 22.285], [6.425, 8.622, 17.773], [0.738, 1.672, 19.625], [5.846, 8.838, 19.599], [4.587, 4.794, 14.774], [3.036, 1.69, 21.997], [3.04, 5.189, 21.996], [2.932, -0.371, 18.464], [5.809, -0.059, 23.757], [1.925, -0.061, 22.281], [0.505, 9.364, 16.09], [2.029, 1.454, 17.981], [8.288, 8.69, 22.002], [1.927, 6.94, 22.282], [1.767, -0.016, 20.154], [8.618, 6.937, 23.81], [0.56, 6.941, 23.754], [7.175, 3.44, 22.282], [6.996, 7.178, 20.121], [5.269, 8.479, 16.11], [6.296, 1.564, 19.609], [10.053, 7.972, 15.156], [5.124, 6.51, 12.959], [9.765, 8.648, 19.568], [8.838, 5.398, 15.03], [0.448, 1.712, 13.761], [0.514, 5.585, 12.384], [1.68, 9.957, 14.699], [3.795, 0.091, 14.596], [2.519, 3.065, 14.948], [6.591, 2.947, 11.837], [5.061, 3.312, 16.942], [1.766, 3.318, 16.93], [8.084, 9.376, 14.011], [7.874, 2.597, 15.515], [7.176, -0.128, 20.159], [1.118, 8.107, 12.72], [1.842, 5.221, 17.921]]}, "run_times": ["melt and quench of 2 cells with the learned potential PET-MAD, 64 runs (161 atoms): 1,954 to 5,116 s each on 4 vCPUs (AMD EPYC, Intel Xeon).", "r²SCAN relaxation, 128 runs (161 atoms): 110 to 1,022 s each on 16 vCPUs (AMD EPYC, Intel Xeon).", "HSE06 single point, 4 runs (161 atoms): 421 to 685 s each on 16 vCPUs (AMD EPYC, Intel Xeon)."]}